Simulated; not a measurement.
{"title": "Infrared bands before and after a step. Si₂H₆(g) → Si₂H₅* + H*, at neighbouring atoms of two dimers in one row (bare Ge and bare Ge) on Ge(001)-2×1", "sort": "dissociative adsorption", "process": "epitaxy on Ge from the vapour, or its doping, pretreatment or contamination", "equation": "Si₂H₆(g) → Si₂H₅* + H*", "surface": "Ge(001)-2×1: rows of dimers, eight to a cell. It is clean. The site is neighbouring atoms of two dimers in one row (Ge and Ge), which are bare. In the equation, * marks a group on the surface.", "molecules": ["disilane"], "series": [{"series": "dissociative adsorption, as the crystal changes (reaction: Si₂H₆(g) → Si₂H₅* + H*; face: (001)-2×1; cover of the other sites: none; site: neighbouring atoms of two dimers in one row)", "what_changes": "the crystal", "here": "Ge, at neighbouring atoms of two dimers in one row (bare Ge and bare Ge)"}, {"series": "dissociative adsorption, as the reaction changes (crystal: Ge; face: (001)-2×1; cover of the other sites: none; at neighbouring atoms of two dimers in one row (bare Ge and bare Ge))", "what_changes": "the reaction", "here": "Si₂H₆(g) → Si₂H₅* + H*"}, {"series": "dissociative adsorption, as the site changes (reaction: Si₂H₆(g) → Si₂H₅* + H*; crystal: Ge; face: (001)-2×1; cover of the other sites: none)", "what_changes": "the site", "here": "at neighbouring atoms of two dimers in one row (bare Ge and bare Ge)"}, {"series": "dissociative adsorption, as the site's atoms change (reaction: Si₂H₆(g) → Si₂H₅* + H*; crystal: Ge; face: (001)-2×1; cover of the other sites: none; site: neighbouring atoms of two dimers in one row)", "what_changes": "the site's atoms", "here": "at neighbouring atoms of two dimers in one row (bare Ge and bare Ge)"}], "method": {"structures": "The slab has 7 atomic layers, and was built at the bulk's r²SCAN+rVV10 lattice constants. Its lowest two layers are held, as is the underside's ending of H. The top's reconstruction and cover were chosen, and weren't tested against others. A learned potential (or in a few steps a rule) proposed the step's product, and r²SCAN+rVV10 in our DFT code relaxed it and the surface before the step. Lower forms may exist. The periodic cell is 16.00 by 16.00 Å at 90°, with about 10 Å of vacuum along z. For this record each method relaxed all but the 64 held atoms again, in that same cell, by our quasi-Newton optimiser on VASP's forces, to 0.015 eV/Å unless a doubt says otherwise.", "dft": "Plane-wave PAW DFT in VASP 6.6.1, with a cutoff of 520 eV, the single k-point (0.25, 0.25), Gaussian smearing of 0.02 eV, a dipole correction, and no spin unless a note says so. The slab's Ge has no semicore shells, but for some or all of the atoms that move. A value is r²SCAN+rVV10's unless it names another method.", "vibrations": "Each method's force constants are from central differences of its forces, at ±0.03 Å, or ±0.015 Å for an H on C, N, O, F or another H. Only the atoms whose positions are listed move: the added and the reacting groups, some other groups whose bond to H the step stretches, shortens or turns, and some of the atoms that hold them. The others are held in place, and atoms that a translation of the slab relates share their constants.", "bands": "A band gathers nearby modes with one assignment, and gives their summed intensity and their mean wavenumber, weighted by the intensities of r²SCAN+rVV10's modes. Another method's modes, and those with every moving H replaced by D, are matched by overlap, and left out where that is poor. Modes under 300 cm⁻¹ aren't given, nor the slab's own, nor most that are dark because like groups move out of phase. A band's coupling is the kinetic energy that the held neighbours would have as free masses, as a share of its own. It's stated from 4%, where the band is less sure, and the band is left out from 8%, or from 30% for a ligand's own motion. Some that are given still lie among the slab's own phonons, and would mix with them.", "assignments": "Our code makes the assignments, by each bond's share of the potential energy and the bends' kinetic energies. Shares are rough for bends, and for bonds in a ring or a bridge, so a name with a share under half is unsure too. “On” lists a group's bonded neighbours, and a dash says nothing of a bond's order. Symmetric and antisymmetric compare a bridge's bonds to like atoms, and otherwise the like bonds of the atom that is named first. A force constant is the Cartesian one between the bond's two atoms, along the bond, and not a valence one.", "intensities": "An intensity is the usual double-harmonic one, per mole of cells, for only the named directions of the field. The normal one is from the slope of the whole cell's dipole, so it includes the slab's screening, and is that for a field in the vacuum. That slope is found from the forces in fields of ±0.1 V/Å. The in-plane one sums both directions, from PBEsol's Born charges by perturbation theory, with no dipole correction. These are rough on so few k-points, and what their sum misses zero by is taken off the slab's own heavy atoms. ", "anharmonicity": "“With anharmonicity” is an estimate for stretches of H, which takes each bond as a Morse oscillator whose exponent is from DFT's forces at ±0.06 Å, with one exponent for all of a carbon's H. It's rough for hydrogen-bonded groups."}, "known_errors": ["Against 31 measured bands of groups on semiconductors, r²SCAN+rVV10's wavenumbers (with anharmonicity for stretches of H, and otherwise harmonic) are a median 0.6% off, or 12 cm⁻¹, with 12 too high. 30 are within 6%, and the worst is 7% off. Of 23 differences of 20 cm⁻¹ or more between like bands, 23 have the right sign, and their median error is 30%. That passed our marks, which were a median of 2.5%, nine in ten within 6%, four signs in five, and differences to 50%.", "Intensities weren't checked on surfaces. In 21 measured bands of 8 small gases, r²SCAN+rVV10's are a median 18% off, and lie between 0.7 and 1.6 times the measured ones, which are themselves unsure by 10 to 20%.", "On 10 structures, letting one more shell of atoms move moved the bands above 1200 cm⁻¹ by a median of under 0.1% (at most 0.9%), and moved or split the lower ones by a median 0.7% (at most 7.4%). The former's intensities of over 10 km/mol changed by a median of under 1% (at most 87%).", "On 10 structures, a cutoff of 800 eV with finer grids (or on a metal a finer k-mesh and semicore shells) moved the bands above 1200 cm⁻¹ by a median 0.4% (at most 0.9%), and moved or split the lower ones by a median 0.2% (at most 2.1%). The former's intensities of over 10 km/mol changed by a median 3% (at most 25%).", "Wavenumbers are unscaled, and are for this one structure at rest, with its periodic images moving in phase. Overtones, Fermi resonances, line widths, temperature, other conformers and sites, and coupling to groups that are held are all left out."], "after_the_step": {"moving_atoms": "Ge₂Si₂H₆", "modes_given": "19 of 30", "bands": [{"assignment": "antisymmetric Si–H stretch of SiH₃ on Si", "at": "Si145", "modes": 1, "harmonic_per_cm": {"r²SCAN+rVV10": 2218, "rev-vdW-DF2": 2146, "PBEsol": 2147}, "with_anharmonicity_per_cm": 2142, "harmonic_with_D_per_cm": 1601, "normal_intensity_km_per_mol": {"r²SCAN+rVV10": 51, "rev-vdW-DF2": 51, "PBEsol": 41}, "in_plane_intensity_km_per_mol": {"PBEsol": 19}, "bond_Å": {"r²SCAN+rVV10": 1.484, "rev-vdW-DF2": 1.496, "PBEsol": 1.5}, "force_constant_eV_per_Å2": 16.7}, {"assignment": "antisymmetric Si–H stretch of SiH₂ on Ge and Si", "at": "Si146", "modes": 1, "harmonic_per_cm": {"r²SCAN+rVV10": 2207, "rev-vdW-DF2": 2135, "PBEsol": 2140}, "with_anharmonicity_per_cm": 2129, "harmonic_with_D_per_cm": 1594, "normal_intensity_km_per_mol": {"r²SCAN+rVV10": 0.1, "rev-vdW-DF2": 0.2, "PBEsol": 0.0}, "in_plane_intensity_km_per_mol": {"PBEsol": 96}, "bond_Å": {"r²SCAN+rVV10": 1.486, "rev-vdW-DF2": 1.498, "PBEsol": 1.501}, "force_constant_eV_per_Å2": 16.6}, {"assignment": "Si–H stretch of SiH₃ on Si", "at": "Si145", "modes": 1, "harmonic_per_cm": {"r²SCAN+rVV10": 2198, "rev-vdW-DF2": 2125, "PBEsol": 2121}, "with_anharmonicity_per_cm": 2120, "harmonic_with_D_per_cm": 1578, "normal_intensity_km_per_mol": {"r²SCAN+rVV10": 1.0, "rev-vdW-DF2": 1.2, "PBEsol": 5.3}, "in_plane_intensity_km_per_mol": {"PBEsol": 41}, "bond_Å": {"r²SCAN+rVV10": 1.486, "rev-vdW-DF2": 1.498, "PBEsol": 1.502}, "force_constant_eV_per_Å2": 16.4}, {"assignment": "symmetric Si–H stretch of SiH₂ on Ge and Si", "at": "Si146", "modes": 1, "harmonic_per_cm": {"r²SCAN+rVV10": 2184, "rev-vdW-DF2": 2110, "PBEsol": 2117}, "with_anharmonicity_per_cm": 2106, "harmonic_with_D_per_cm": 1563, "normal_intensity_km_per_mol": {"r²SCAN+rVV10": 17, "rev-vdW-DF2": 19, "PBEsol": 11}, "in_plane_intensity_km_per_mol": {"PBEsol": 19}, "bond_Å": {"r²SCAN+rVV10": 1.488, "rev-vdW-DF2": 1.5, "PBEsol": 1.502}, "force_constant_eV_per_Å2": 16.4}, {"assignment": "Si–H stretch of SiH₃ on Si", "at": "Si145", "modes": 1, "harmonic_per_cm": {"r²SCAN+rVV10": 2137, "rev-vdW-DF2": 2054, "PBEsol": 2033}, "with_anharmonicity_per_cm": 2052, "harmonic_with_D_per_cm": 1531, "normal_intensity_km_per_mol": {"r²SCAN+rVV10": 12, "rev-vdW-DF2": 12, "PBEsol": 12}, "in_plane_intensity_km_per_mol": {"PBEsol": 290}, "bond_Å": {"r²SCAN+rVV10": 1.494, "rev-vdW-DF2": 1.508, "PBEsol": 1.513}, "force_constant_eV_per_Å2": 15.4}, {"assignment": "Ge–H stretch of GeH on three Ge", "at": "Ge11", "modes": 1, "harmonic_per_cm": {"r²SCAN+rVV10": 2025, "rev-vdW-DF2": 1922, "PBEsol": 1959}, "with_anharmonicity_per_cm": 1943, "harmonic_with_D_per_cm": 1441, "normal_intensity_km_per_mol": {"r²SCAN+rVV10": 21, "rev-vdW-DF2": 20, "PBEsol": 18}, "in_plane_intensity_km_per_mol": {"PBEsol": 94}, "bond_Å": {"r²SCAN+rVV10": 1.548, "rev-vdW-DF2": 1.566, "PBEsol": 1.558}, "force_constant_eV_per_Å2": 14.5}, {"assignment": "antisymmetric deformation of SiH₃ on Si", "at": "Si145", "modes": 2, "harmonic_per_cm": {"r²SCAN+rVV10": 929, "rev-vdW-DF2": 896, "PBEsol": 874}, "range_per_cm": [927, 931], "harmonic_with_D_per_cm": 669, "normal_intensity_km_per_mol": {"r²SCAN+rVV10": 56, "rev-vdW-DF2": 52, "PBEsol": 51}, "in_plane_intensity_km_per_mol": {"PBEsol": 48}}, {"assignment": "scissor of SiH₂ on Ge and Si", "at": "Si146", "share_percent": 73, "mixed_with": "antisymmetric deformation of SiH₃ on Si (23%)", "modes": 1, "harmonic_per_cm": {"r²SCAN+rVV10": 910, "rev-vdW-DF2": 877, "PBEsol": 856}, "harmonic_with_D_per_cm": 656, "normal_intensity_km_per_mol": {"r²SCAN+rVV10": 3.3, "rev-vdW-DF2": 2.7, "PBEsol": 1.0}, "in_plane_intensity_km_per_mol": {"PBEsol": 5.6}}, {"assignment": "umbrella of SiH₃ on Si", "at": "Si145", "modes": 1, "harmonic_per_cm": {"r²SCAN+rVV10": 849, "rev-vdW-DF2": 821, "PBEsol": 794}, "harmonic_with_D_per_cm": 632, "normal_intensity_km_per_mol": {"r²SCAN+rVV10": 0.7, "rev-vdW-DF2": 1.6, "PBEsol": 1.2}, "in_plane_intensity_km_per_mol": {"PBEsol": 550}}, {"assignment": "twist of SiH₂ on Ge and Si", "at": "Si146", "share_percent": 46, "mixed_with": "rock of SiH₃ on Si (29%); wag of SiH₂ on Ge and Si (21%)", "modes": 1, "harmonic_per_cm": {"r²SCAN+rVV10": 672, "rev-vdW-DF2": 644, "PBEsol": 632}, "harmonic_with_D_per_cm": 491, "normal_intensity_km_per_mol": {"r²SCAN+rVV10": 6.4, "rev-vdW-DF2": 5.8, "PBEsol": 0.9}, "in_plane_intensity_km_per_mol": {"PBEsol": 34}}, {"assignment": "wag of SiH₂ on Ge and Si", "at": "Si146", "share_percent": 61, "mixed_with": "twist of SiH₂ on Ge and Si (16%); rock of SiH₃ on Si (15%)", "modes": 1, "harmonic_per_cm": {"r²SCAN+rVV10": 667, "rev-vdW-DF2": 635, "PBEsol": 624}, "harmonic_with_D_per_cm": 512, "normal_intensity_km_per_mol": {"r²SCAN+rVV10": 17, "rev-vdW-DF2": 15, "PBEsol": 17}, "in_plane_intensity_km_per_mol": {"PBEsol": 620}}, {"assignment": "bend of GeH on three Ge", "at": "Ge11", "modes": 2, "harmonic_per_cm": {"r²SCAN+rVV10": 558, "rev-vdW-DF2": 520, "PBEsol": 526}, "range_per_cm": [552, 562], "harmonic_with_D_per_cm": 398, "normal_intensity_km_per_mol": {"r²SCAN+rVV10": 0.2, "rev-vdW-DF2": 0.3, "PBEsol": 0.2}, "in_plane_intensity_km_per_mol": {"PBEsol": 830}}, {"assignment": "rock of SiH₃ on Si", "at": "Si145", "share_percent": 60, "modes": 2, "harmonic_per_cm": {"r²SCAN+rVV10": 509, "rev-vdW-DF2": 483, "PBEsol": 473}, "range_per_cm": [488, 511], "by_field_per_cm": {"normal": 489, "in_plane": 510}, "harmonic_with_D_per_cm": 383, "normal_intensity_km_per_mol": {"r²SCAN+rVV10": 5.6, "rev-vdW-DF2": 5.1, "PBEsol": 4.4}, "in_plane_intensity_km_per_mol": {"PBEsol": 110}}, {"assignment": "Si–Si stretch of SiH₃ on Si", "at": "Si145", "modes": 1, "harmonic_per_cm": {"r²SCAN+rVV10": 434, "rev-vdW-DF2": 418, "PBEsol": 420}, "normal_intensity_km_per_mol": {"r²SCAN+rVV10": 0.9, "rev-vdW-DF2": 1.0, "PBEsol": 1.2}, "in_plane_intensity_km_per_mol": {"PBEsol": 0.1}, "bond_Å": {"r²SCAN+rVV10": 2.336, "rev-vdW-DF2": 2.347, "PBEsol": 2.342}, "force_constant_eV_per_Å2": 9.5}, {"assignment": "rock of SiH₂ on Ge and Si", "at": "Si146", "share_percent": 63, "mixed_with": "rock of SiH₃ on Si (31%)", "modes": 1, "harmonic_per_cm": {"r²SCAN+rVV10": 348, "rev-vdW-DF2": 326, "PBEsol": 315}, "harmonic_with_D_per_cm": 253, "normal_intensity_km_per_mol": {"r²SCAN+rVV10": 0.2, "rev-vdW-DF2": 0.2, "PBEsol": 0.1}, "in_plane_intensity_km_per_mol": {"PBEsol": 3.6}}, {"assignment": "Ge–Si stretch of SiH₂ on Ge and Si", "at": "Si146", "modes": 1, "harmonic_per_cm": {"r²SCAN+rVV10": 328, "rev-vdW-DF2": 316, "PBEsol": 320}, "harmonic_with_D_per_cm": 308, "normal_intensity_km_per_mol": {"r²SCAN+rVV10": 0.2, "rev-vdW-DF2": 0.1, "PBEsol": 0.2}, "in_plane_intensity_km_per_mol": {"PBEsol": 0.6}, "bond_Å": {"r²SCAN+rVV10": 2.379, "rev-vdW-DF2": 2.395, "PBEsol": 2.383}, "force_constant_eV_per_Å2": 8.2}], "agreement": "rev-vdW-DF2's wavenumbers lie a mean 4.2% below r²SCAN+rVV10's, and it agrees on the order of 28 of 28 pairs of bands 20 to 200 cm⁻¹ apart. PBEsol's wavenumbers lie a mean 5.0% below r²SCAN+rVV10's, and it agrees on the order of 27 of 28 pairs of bands 20 to 200 cm⁻¹ apart.", "positions_Å": "Ge11 8.80 7.97 14.15; Ge15 8.73 11.98 14.05; Si145 5.84 12.72 16.39; Si146 8.09 12.09 16.34; H147 8.08 8.01 15.52; H148 8.90 13.14 17.03; H149 8.32 10.78 17.00; H150 5.02 11.72 15.65; H151 5.30 12.83 17.77; H152 5.71 14.03 15.71"}, "difference_spectrum": {"about": "r²SCAN+rVV10's harmonic spectrum of the moving groups alone, after the step less before, for a field along the normal, with Gaussian lines 20 cm⁻¹ wide at half height. These are its largest peaks above 1000 cm⁻¹ that come from the bands given, each as the km/mol of one line of the same height. A band that only shifts makes a loss beside a gain, though one of the two can be too low or too weak to be listed. Gases aren't included. Nor are any groups that were held, whose intensities can change by as much or more, as an adsorbate screens or turns them.", "peaks": [{"per_cm": 2218, "gain": 51, "mostly": "antisymmetric Si–H stretch of SiH₃ on Si"}, {"per_cm": 2184, "gain": 17, "mostly": "symmetric Si–H stretch of SiH₂ on Ge and Si"}, {"per_cm": 2137, "gain": 12, "mostly": "Si–H stretch of SiH₃ on Si"}, {"per_cm": 2025, "gain": 21, "mostly": "Ge–H stretch of GeH on three Ge"}]}, "notes": ["No bands were calculated before the step, where the reacting site has only bare atoms."], "run_times": ["r²SCAN+rVV10 relaxation in VASP, after a rough warm-up in PBEsol (152 atoms): 2,324 s on 32 vCPUs (AMD EPYC).", "r²SCAN+rVV10 force constants and dipole derivatives by finite differences in VASP, after a rough warm-up in PBEsol, 3 runs (152 atoms): 10,915 to 14,842 s each on 32 vCPUs (AMD EPYC).", "r²SCAN+rVV10 forces in two fields along the normal in VASP, after a rough warm-up in PBEsol (152 atoms): 1,966 s on 32 vCPUs (AMD EPYC).", "rev-vdW-DF2 relaxation in VASP, after a rough warm-up in PBEsol (152 atoms): 2,992 s on 16 vCPUs (AMD EPYC).", "rev-vdW-DF2 force constants and dipole derivatives by finite differences in VASP, after a rough warm-up in PBEsol, 2 runs (152 atoms): 6,633 to 18,795 s each on 16 vCPUs (AMD EPYC, Intel Xeon).", "rev-vdW-DF2 forces in two fields along the normal in VASP, after a rough warm-up in PBEsol (152 atoms): 1,869 s on 16 vCPUs (AMD EPYC).", "PBEsol relaxation in VASP, after a rough warm-up in PBEsol (152 atoms): 1,034 s on 16 vCPUs (AMD EPYC).", "PBEsol force constants and dipole derivatives by finite differences in VASP, after a rough warm-up in PBEsol, 2 runs (152 atoms): 5,179 to 11,834 s each on 16 vCPUs (AMD EPYC, Intel Xeon).", "PBEsol Born charges by perturbation theory in VASP, after a rough warm-up in PBEsol (152 atoms): 4,536 s on 16 vCPUs (AMD EPYC).", "PBEsol forces in two fields along the normal in VASP, after a rough warm-up in PBEsol (152 atoms): 1,035 s on 16 vCPUs (AMD EPYC)."]}